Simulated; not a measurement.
{"formula": "Zr3O3N2", "space_group": "Cm", "property": "point defect", "of": {"defect": "C on O's site", "site": ["O", "2a", 0.5504, 0, 0.0058]}, "method": {"name": "HSE06 supercell at one k-point, with the atoms held where r²SCAN left them after a search in PBEsol, and corrected for its size", "program": "VASP 6.6.1, with our DFT code for the band gap and the permittivities, and pydefect 0.10.1 for the correction"}, "notes": ["The remaining notes are on the crystal's structure and ground state.", "The gap in r²SCAN is typically 20 to 30% too narrow, by our tests."], "caution": "Some of these results are doubtful; see the notes after them.", "values": {"host_band_gap_eV": 3.88, "stable_charges": [4, 3, 2, -2], "further_charges_may_be_stable": true, "transition_levels": [{"charges": "+4/+3", "above_valence_band_eV": 1.05, "below_conduction_band_eV": 2.82}, {"charges": "+3/+2", "above_valence_band_eV": 1.11, "below_conduction_band_eV": 2.77}, {"charges": "+2/-2", "above_valence_band_eV": 1.85, "below_conduction_band_eV": 2.03}]}, "structure": {"cell": {"a": 10.599, "b": 4.053, "c": 10.655, "beta": 90.39}, "sites": [["Zr", "2a", 0, 0, 0], ["Zr", "2a", 0.0025, 0, 0.3707], ["Zr", "2a", 0.0473, 0, 0.6823], ["Zr", "2a", 0.665, 0, 0.1903], ["Zr", "2a", 0.7147, 0, 0.4939], ["Zr", "2a", 0.7173, 0, 0.8711], ["O", "2a", 0.5504, 0, 0.0058], ["O", "2a", 0.6104, 0, 0.6866], ["O", "2a", 0.8093, 0, 0.046], ["O", "2a", 0.8124, 0, 0.3187], ["O", "2a", 0.8975, 0, 0.8155], ["O", "2a", 0.9018, 0, 0.5503], ["N", "2a", 0.0934, 0, 0.1785], ["N", "2a", 0.1531, 0, 0.8607], ["N", "2a", 0.1578, 0, 0.516], ["N", "2a", 0.5596, 0, 0.3595]], "relaxed_in": "r²SCAN", "starting_structure": "a calculated one from the Materials Project"}, "ground_state": {"method": "r²SCAN", "program": "our DFT code", "energy_above_hull_meV_per_atom": 3, "magnetic_order": "none"}, "notes_on_the_results": {"notes": ["Charges from +4 to −2 were calculated, in a supercell of 80 atoms whose images lie 10.6 Å apart. There, at one mean-value k-point, away from Γ, VASP relaxed 23 defect structures with PBEsol, and then, with r²SCAN, the best at each charge that the defect held. A relaxation stops, often at its first step in the second functional, once it is predicted to gain under 4 meV more in the first or 8 meV in the second, and that gain is counted. One that runs out of steps may have up to 50 meV left. The size correction (after Kumagai and Oba) uses a static permittivity of 13 to 25 by axis. Of three sites it is on the one that is lowest at a charge of −2, by 1.15 and 1.59 eV in PBEsol. Its other charges were started only there, and on another site its levels may differ. Of the six sites that O has, only three were calculated.", "VASP then ran HSE06 on eight of the defect's structures and on the perfect cell, with the atoms held. Those are the states that were stable in r²SCAN or might become so, and the hybrid hasn't tested any other charge. The valence-band top is the perfect cell's highest level, moved by r²SCAN's step from its k-point to the true top, and the gap of 3.9 eV is HSE06's by our DFT code.", "As the Fermi level rises through the gap, the defect's charge goes from +4 to +3, then +2, then −2. (+4/+3) lies 1.05 eV above the valence-band top and 2.82 eV below the conduction-band bottom. (+3/+2) lies 1.11 eV above the valence-band top and 2.77 eV below the conduction-band bottom. (+2/−2) lies 1.85 eV above the valence-band top and 2.03 eV below the conduction-band bottom. It takes more than one electron at once (negative U), and there the charge +1 lies 0.14 eV higher, 0 lies 0.70 eV higher and −1 lies 0.48 eV higher.", "Counting from the valence-band top, the study from r²SCAN's energies, in the same gap, has (+4/+3) at 1.06 eV; (+3/+2) at 1.14 eV; (+2/−2) at 1.76 eV.", "At a charge of −2, it has 4 Zr at 2.07 to 2.20 Å, where O had 4 Zr at 2.10 to 2.30 Å. At a charge of +2, it has 1 N at 1.32 Å and 2 Zr at 2.19 to 2.32 Å, where O had 4 Zr at 2.10 to 2.30 Å (of which 2 Zr are now 2.43 to 2.65 Å away), and lies 0.5 Å off the site, and one N atom has moved 1.0 Å towards the defect's site. At a charge of +3, with one unpaired electron and 65% of the atoms' spin on one C, one N and one Zr, it has 1 N at 1.26 Å and 1 Zr at 2.43 Å, where O had 4 Zr at 2.10 to 2.30 Å (of which 3 Zr are now 2.31 to 2.80 Å away), and lies 0.6 Å off the site, and one N atom has moved 1.1 Å towards the defect's site. At a charge of +4, it has 1 N at 1.20 Å, where O had 4 Zr at 2.10 to 2.30 Å (of which 4 Zr are now 2.40 to 3.15 Å away), and lies 0.8 Å off the site, and one N atom has moved 1.4 Å towards the defect's site.", "At a charge of +4, HSE06 leaves a force of 1.6 eV/Å, net of any in the perfect cell, on an atom, so that state might gain up to some tenths of an eV by relaxing.", "No charge more positive than +4 was calculated, though it may reach one, so a level may be missing. Only the nearest neighbours are listed, so longer bonds may be left out.", "The charge +3 is stable by only 0.03 eV, which is within this method's error, so it may not be stable at all. HSE06 often makes so wide a gap too narrow, by a few tenths of an eV or, in the widest, by over 2 eV, so levels may lie further from one edge or both than is given, and one just inside the true gap may be missed."], "on_the_method": {"known_error": "Only two deep acceptors' levels were checked, which were 0.06 and 0.13 eV deeper than measured."}}, "run_times": {"this_property": ["Our DFT code, r²SCAN single point (16 atoms, 48 k-points): 8 s on 4 vCPUs (AMD EPYC).", "Our DFT code, HSE06 single point with band energies (16 atoms, 24 k-points, bands at 4 k-points): 72 s on 16 vCPUs (AMD EPYC).", "Our DFT code, r²SCAN single point with band energies (16 atoms, 98 k-points, bands at 4 k-points): 15 s on 4 vCPUs (AMD EPYC).", "Our DFT code, r²SCAN DFPT Γ-point phonons, permittivity and Born charges with their ground state (16 atoms, 48 k-points, further k-points of its own for the field's response): 48 s on 16 vCPUs (AMD EPYC).", "pydefect, finite-size charge corrections, 40 runs: 2 to 9 s each on 4 vCPUs, summing to 2.1 min.", "Its runs, timed or not, include those on the perfect crystal, and the semilocal search for the defect's structures."]}}